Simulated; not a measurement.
{"formula": "Nd(SO4)(OH)", "space_group": "P2_1/c", "property": "doping limits", "method": {"name": "r²SCAN supercells of the charged native defects, at one k-point, corrected for their size, and set against HSE06's band edges", "program": "VASP 6.6.1, with our DFT code for the band edges and the permittivity, and pydefect 0.10.1 for the correction", "known_error": "Where two crystals' limits differed by 0.75 eV or more, the one with the lower value had reached the higher measured carrier density in 26 of 26 p-type pairs, mostly against three oxides, and 36 of 47 n-type ones, and in wide gaps the limits can be too hopeful by 0.7 eV or more."}, "notes": ["A limit is the Fermi level at which the first of these native defects costs nothing, and says nothing of whether a dopant dissolves or is shallow.", "The remaining notes are on the crystal's structure and ground state.", "Nd is calculated as trivalent, with its 4f electrons held in the core, so their moment and levels are left out. Its PAW file is pslibrary's, regenerated with an added f projector that was set by agreement with VASP.", "The gap in r²SCAN is usually too narrow, but the 4f levels that are left out, above all Pr's and Tb's, can really lie inside a wide gap, and make the real one narrower still."], "caution": "Some of these results are doubtful; see the notes after them.", "values": {"host_band_gap_eV": 7.38, "p_type_limit_above_valence_band_eV": 1.85, "n_type_limit_below_conduction_band_eV": 2.86, "growth_for_these_limits": "the best for each doping", "are_only_lower_bounds": true}, "structure": {"cell": {"a": 4.491, "b": 12.491, "c": 7.043, "beta": 111.34}, "sites": [["Nd", "4e", 0.1642, 0.0644, 0.3019], ["H", "4e", 0.2101, 0.6543, 0.9742], ["S", "4e", 0.4052, 0.1455, 0.8869], ["O", "4e", 0.198, 0.0687, 0.9488], ["O", "4e", 0.2278, 0.2455, 0.8185], ["O", "4e", 0.2363, 0.5852, 0.0413], ["O", "4e", 0.3014, 0.6654, 0.4386], ["O", "4e", 0.4717, 0.0963, 0.7157]], "relaxed_in": "r²SCAN", "starting_structure": "a measured one from the Crystallography Open Database"}, "ground_state": {"method": "r²SCAN", "program": "our DFT code", "energy_above_hull_meV_per_atom": 0, "magnetic_order_without_4f_moments": "none"}, "notes_on_the_results": {"notes": ["The limits are from vacancies of Nd, H, S and O; the vacancies of whole OH and SO₄ ions; interstitial Nd, H, S and O; the antisites O on Nd, O on H, O on S, Nd on O, H on O, S on O, S on H, H on Nd and H on S. Of the sites of O, only three were calculated. Net charges are in brackets, with any spin. With its electrons paired, each is taken at its usual charges, or, if it has none, at growing charges of both signs, up to one that is too great for it, and beyond 4 only as far as its ions' full charges lead. Unpaired electrons are tried where one of those states has a level for them. A listed state needn't be the defect's stable one anywhere in the gap, and at a high charge may include carriers that the host traps beside it. No molecular ion was calculated as an interstitial. The supercell has 128 atoms, and its images lie 9.6 Å apart. There, at one mean-value k-point, away from Γ, VASP relaxed 148 defect structures with PBEsol, and then, with r²SCAN, each defect's best at each charge that it held. A relaxation stops, often at its first step in the second functional, once it is predicted to gain under 4 meV more in the first or 8 meV in the second, and that gain is counted. One that runs out of steps may have up to 50 meV left. The size correction (after Kumagai and Oba) uses a static permittivity of 7.7 to 10.5 by axis.", "Aligned by the mean electrostatic potential, HSE06's valence-band top lies 0.83 eV below r²SCAN's, and its conduction-band bottom 0.35 eV above r²SCAN's, whose gap is 6.21 eV with the supercell's settings. The 4f electrons of Nd are held in the core, so any band edge, level or trapping that they would bring is left out. The chemical potentials are bounded by the crystal's competing phases, calculated in our DFT code with r²SCAN at 0 K, and by H₂ and O₂ at 1000 K and 1 bar, with free energies from CODATA and the NIST-JANAF tables. Any lower form of its own formula is ignored.", "p-type limit: 1.85 eV, counted from the valence-band top into the gap. With the Fermi level there, the OH vacancy (+) and interstitial H (+) cost nothing. This is in the growth that favours p-type doping most, with chemical potentials, counted from the elements at 0 K, of −8.15 eV for Nd, −1.30 eV for H, −3.25 eV for S and −1.10 eV for O, in equilibrium with O₂ gas at 1000 K and 1 bar, solid Nd₂(SO₄)₃ from the Materials Project and solid Nd₂O₂(SO₄) (structure by analogy).", "In that growth, with the Fermi level at the valence-band top, the formation energies, in the order in which the donors would pin it, are −1.85 eV for the OH vacancy (+), −1.85 eV for interstitial H (+), −3.59 eV for the O vacancy (2+), −3.15 eV for the SO₄ vacancy (2+), −3.25 eV for interstitial Nd (3+), −4.01 eV for Nd on O (5+), −2.01 eV for Nd on O (3+), −2.24 eV for Nd on O (4+, spin 1/2), −0.82 eV for S on H (3+), −0.01 eV for H on O (+), 0.07 eV for S on O (4+), 0.19 eV for interstitial S (4+), 1.25 eV for O on H (3+), 0.84 eV for S on H (2+, spin 1/2), 0.94 eV for O on H (2+, spin 1/2), 1.49 eV for S on O (3+, spin 1/2), 1.45 eV for interstitial Nd (2+, spin 1/2), 2.18 eV for S on O (2+), 1.11 eV for O on H (+, spin 1), 2.57 eV for Nd on O (2+, spin 1/2), 1.84 eV for the SO₄ vacancy (+, spin 1/2), 1.94 eV for the O vacancy (+, spin 1/2), 6.24 eV for O on S (2+, spin 1), 4.22 eV for S on O (+, spin 1/2), 6.42 eV for O on Nd (+, spin 1), 7.55 eV for O on S (+, spin 1/2) and 7.70 eV for Nd on O (+). Where a defect costs more at a greater charge, by these energies it never takes that charge with the Fermi level in the gap. For a lower form of interstitial S (4+), interstitial S (3+), a lower form of O on Nd (+, spin 1), a lower form of O on S (2+, spin 1), a lower form of Nd on O (5+), a lower form of S on O (4+) and S on O (6+) there is only a rough estimate from PBEsol, by which each would pin the Fermi level later. Around the OH vacancy (+), its 3 nearest Nd (at first 2.66 Å away) move about 0.2 Å outwards, and its nearest S (at first 3.18 Å away) moves about 0.1 Å inwards, counted from where the ion's middle was.", "n-type limit: 2.86 eV, counted from the conduction-band bottom into the gap. With the Fermi level there, the H vacancy (−) costs nothing. This is in the growth that favours n-type doping most, with chemical potentials, counted from the elements at 0 K, of −6.46 eV for Nd, −0.71 eV for H, 0.00 eV for S and −2.20 eV for O, in equilibrium with H₂ gas at 1000 K and 1 bar, elemental S and solid Nd₂O₂(SO₄) (structure by analogy).", "In that growth, with the Fermi level at the conduction-band bottom, the formation energies, in the order in which the acceptors would pin it, are −2.86 eV for the H vacancy (−), −4.83 eV for H on Nd (2−), −7.17 eV for the Nd vacancy (3−), −3.32 eV for interstitial O (2−), −3.78 eV for O on Nd (3−), −2.46 eV for the Nd vacancy (2−, spin 1/2), −5.89 eV for H on S (5−), −2.26 eV for S on O (2−), −1.32 eV for S on O (3−, spin 1/2), −1.13 eV for S on O (4−), −0.22 eV for interstitial H (−), −0.34 eV for O on S (4−), −0.02 eV for S on O (−, spin 1/2), 0.13 eV for O on H (−), 0.28 eV for O on Nd (2−, spin 1/2), 1.91 eV for O on S (3−, spin 1/2), 0.79 eV for H on Nd (−, spin 1/2), 1.34 eV for interstitial O (−, spin 1/2), 5.45 eV for O on S (2−), 7.48 eV for Nd on O (2−, spin 1/2), 4.99 eV for O on Nd (−), 7.85 eV for Nd on O (−) and 9.30 eV for O on S (−, spin 1/2). Where a defect costs more at a greater charge, by these energies it never takes that charge with the Fermi level in the gap. For the S vacancy (6−), O on Nd (5−), O on H (3−), a lower form of O on S (2−), O on S (6−), a lower form of Nd on O (−), Nd on O (3−), a lower form of H on S (5−) and H on S (4−) there is only a rough estimate from PBEsol, by which each would pin the Fermi level later. Around the H vacancy (−), its nearest O (at first 0.97 Å away) moves about 0.3 Å outwards.", "HSE06 often falls short in a gap this wide. DD-RSH-CAM, a hybrid whose exact exchange follows the crystal's screening in r²SCAN, puts the band edges 9.6 eV apart, by our DFT code and without spin–orbit coupling. In oxides that is often 0.5 eV or more too wide. With its edges in place of HSE06's, the same defects would give a p-type limit of 3.40 eV and an n-type limit of 3.53 eV. That can't be trusted across so large a difference, but the limits from HSE06 are probably too hopeful.", "Interstitial S (6+), interstitial S (5+), O on Nd (3+), O on Nd (2+), O on S (4+), O on S (3+), S on O (8+), S on O (7+), S on H (5+) and S on H (4+) are left out, since each doesn't hold that charge here, and takes electrons from the valence band or from distant atoms. O on S (8−) and O on S (7−) are left out, since each doesn't hold that charge here, and gives electrons to the conduction band or to distant atoms. Whether a defect holds a charge was tested only in PBEsol or r²SCAN, so a state that is left out might be held with the Fermi level between r²SCAN's band edge and HSE06's."]}, "run_times": {"this_property": ["Our DFT code, r²SCAN single point (32 atoms, 24 k-points): 28 s on 4 vCPUs (Intel Xeon).", "Our DFT code, HSE06 single point with band energies (32 atoms, 12 k-points, bands at 4 k-points): 2.2 min on 16 vCPUs (Intel Xeon).", "Our DFT code, r²SCAN single point with band energies (32 atoms, 56 k-points, bands at 4 k-points): 10 s on 16 vCPUs (Intel Xeon).", "Our DFT code, r²SCAN DFPT Γ-point phonons, permittivity and Born charges with their ground state (32 atoms, 24 k-points): 18 min on 16 vCPUs (Intel Xeon).", "pydefect, finite-size charge corrections, 200 runs: 2 to 5 s each on 4 vCPUs, summing to 9.6 min.", "Our DFT code, r²SCAN DFPT permittivity and Born charges with their ground state (32 atoms, 24 k-points): 2.2 min on 16 vCPUs (Intel Xeon).", "Our DFT code, RPA@r²SCAN dielectric matrix at one q-point with its ground state (32 atoms, 3 k-points, 1,535 empty bands, 150 eV screening cutoff): 63 s on 16 vCPUs (Intel Xeon).", "Our DFT code, DD-RSH-CAM single point (32 atoms, 12 k-points): 96 s on 16 vCPUs (Intel Xeon).", "Our DFT code, DD-RSH-CAM's screened stand-in single point with band energies (32 atoms, 12 k-points, bands at 4 k-points): 3.5 min on 16 vCPUs (Intel Xeon).", "Its runs, timed or not, include those on the perfect crystal, and any on an element, but not those behind its hull of competing phases."]}}